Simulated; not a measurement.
{"series": "Water molecules in amorphous In–Ga oxide (In:Ga = 1:5)", "what_changes": "the site", "about": "These values are gathered from the members' own records, and the series may have further members that aren't given here. A pair of members is compared in the methods that have both. The methods disagree on it if two put it in opposite orders, each by more than any stated margin, and it's otherwise too close to tell if one is within that margin. Signs are counted likewise. A percentage is null where the mean size is within the margin. Agreement between methods doesn't show that they're right.", "quantities": [{"quantity": "the formation energy at charge 0, as two hydroxyls, in eV", "methods_and_checks": ["Plane-wave PAW DFT in our DFT code, in periodic amorphous cells of about 72 metal atoms that a learned potential quenched and r²SCAN relaxed. r²SCAN found the structures, and the hybrids are single points there. DD-PBE0 has 1/ε∞ of exact exchange, and HISS is a double range-separated hybrid. Each site is an O that was chosen beside its cell's widest void. \"HSE06, relaxed\" is no single point, but has each structure converged again in HSE06. At each charge DFT relaxed starting structures about the site. Where a first round of those gave a form of the wanted sort, with an even number of electrons, a learned potential proposed more. The lowest form of that sort was taken, which needn't be the lowest in the cell. Where hops were searched, it then settled, step by step, into any lower minimum that it reaches with its charge kept, either over less than 0.2 eV or, if that minimum is no hop away, by a way no higher than its lowest hop. The film wasn't annealed about it. Only the neutral molecule was searched, whole or split into two hydroxyls. For those, each H in turn was also tried on every O within 6 Å of the chosen one, so they needn't be neighbours. The first starts lay within about 3.5 Å of the chosen O, and were followed wherever they relaxed to. No dispersion correction was added, which would lower a molecule's energy in the film. Its turning and rattling are treated as harmonic vibrations, which is crude in a wide void. A formation energy counts from the free molecule at rest. A site that has no such form, as one that traps nothing, has no value. At 30 sites of ten such defects in three compositions, r²SCAN's search was repeated with up to twice the starts and other random shakes. Of their 55 forms, 51 kept their energy within 0.05 eV. The other four differed by 0.3 to 0.5 eV (20 to 35% of r²SCAN's mean gap), two each way, so a search can miss a lower form. In cells four times as large, relaxed again in r²SCAN at the lower cutoff and with no new search, 55 formation energies moved by 0.13 eV, and 39 levels by 0.12 (root mean squares; both about 9% of that gap). Those of charged added O, of two holes and of two trapped electrons moved by up to 0.5. At the same structures, 16 r²SCAN levels differed in VASP by 0.04 eV, and 47 formation energies by 0.08 (root mean squares; 3 and 6% of that gap). No energy or level of this defect in an amorphous film was compared with a measurement, so those and their trends with composition are unchecked. In crystals, the enthalpies of making Zn(OH)₂, GaOOH and In(OH)₃ from their metals' oxides and water vapour were compared with measured ones, at 298 K and with r²SCAN's harmonic modes. HSE06's were 20% off (0.14 eV for each H₂O; a root mean square), within our bar of 0.2 eV, DD-PBE0's 19%, HISS's 18% and r²SCAN's 6%. HSE06's changes between metals were off by 97% of the measured changes (0.2 eV), which misses our bar of 50%, mostly as it binds GaOOH's water too weakly. The other hybrids' were about as far off, and r²SCAN's by 25%."], "members": [{"member": "cell 1, site 157", "r²SCAN": -1.27, "HSE06": -0.92, "DD-PBE0": -0.95, "HISS": -0.99, "HSE06, relaxed": -0.92}, {"member": "cell 2, site 86", "r²SCAN": -0.73, "HSE06": -0.38, "DD-PBE0": -0.41, "HISS": -0.49, "HSE06, relaxed": -0.38}, {"member": "cell 3, site 105", "r²SCAN": -0.67, "HSE06": -0.3, "DD-PBE0": -0.34, "HISS": -0.37, "HSE06, relaxed": -0.29}, {"member": "cell 4, site 177", "r²SCAN": -1.17, "HSE06": -0.82, "DD-PBE0": -0.87, "HISS": -0.95, "HSE06, relaxed": -0.81}, {"member": "cell 5, site 79", "r²SCAN": -0.79, "HSE06": -0.52, "DD-PBE0": -0.6, "HISS": -0.69, "HSE06, relaxed": -0.5}, {"member": "cell 6, site 125", "r²SCAN": -1.0, "HSE06": -0.63, "DD-PBE0": -0.66, "HISS": -0.68, "HSE06, relaxed": -0.63}, {"member": "cell 7, site 156", "r²SCAN": -1.51, "HSE06": -1.15, "DD-PBE0": -1.21, "HISS": -1.3, "HSE06, relaxed": -1.14}, {"member": "cell 8, site 178", "r²SCAN": -1.16, "HSE06": -0.8, "DD-PBE0": -0.82, "HISS": -0.82, "HSE06, relaxed": -0.8}], "agreement": {"margin": 0.05, "all methods": {"on_each_member's_sign": {"agree": 8, "disagree": 0}, "on_each_pair's_order": {"agree": 25, "disagree": 0, "too_close_to_tell": 3}}, "HSE06 against r²SCAN": {"on_each_member's_sign": {"agree": 8, "disagree": 0}, "on_each_pair's_order": {"agree": 27, "disagree": 0, "too_close_to_tell": 1}, "mean_difference": 0.347, "mean_absolute_difference_as_percent_of_the_mean_size": 33.5, "mean_absolute_difference_in_changes_between_members_as_percent_of_their_mean_size": 8.5}, "DD-PBE0 against r²SCAN": {"on_each_member's_sign": {"agree": 8, "disagree": 0}, "on_each_pair's_order": {"agree": 27, "disagree": 0, "too_close_to_tell": 1}, "mean_difference": 0.305, "mean_absolute_difference_as_percent_of_the_mean_size": 29.4, "mean_absolute_difference_in_changes_between_members_as_percent_of_their_mean_size": 13.6}, "HISS against r²SCAN": {"on_each_member's_sign": {"agree": 8, "disagree": 0}, "on_each_pair's_order": {"agree": 25, "disagree": 0, "too_close_to_tell": 3}, "mean_difference": 0.251, "mean_absolute_difference_as_percent_of_the_mean_size": 24.2, "mean_absolute_difference_in_changes_between_members_as_percent_of_their_mean_size": 25.4}, "HSE06, relaxed against r²SCAN": {"on_each_member's_sign": {"agree": 8, "disagree": 0}, "on_each_pair's_order": {"agree": 27, "disagree": 0, "too_close_to_tell": 1}, "mean_difference": 0.354, "mean_absolute_difference_as_percent_of_the_mean_size": 34.1, "mean_absolute_difference_in_changes_between_members_as_percent_of_their_mean_size": 8.0}}}, {"quantity": "the formation energy at charge 0, as a whole molecule, in eV", "methods_and_checks": ["Plane-wave PAW DFT in our DFT code, in periodic amorphous cells of about 72 metal atoms that a learned potential quenched and r²SCAN relaxed. r²SCAN found the structures, and the hybrids are single points there. DD-PBE0 has 1/ε∞ of exact exchange, and HISS is a double range-separated hybrid. Each site is an O that was chosen beside its cell's widest void. \"HSE06, relaxed\" is no single point, but has each structure converged again in HSE06. At each charge DFT relaxed starting structures about the site. Where a first round of those gave a form of the wanted sort, with an even number of electrons, a learned potential proposed more. The lowest form of that sort was taken, which needn't be the lowest in the cell. Where hops were searched, it then settled, step by step, into any lower minimum that it reaches with its charge kept, either over less than 0.2 eV or, if that minimum is no hop away, by a way no higher than its lowest hop. The film wasn't annealed about it. Only the neutral molecule was searched, whole or split into two hydroxyls. For those, each H in turn was also tried on every O within 6 Å of the chosen one, so they needn't be neighbours. The first starts lay within about 3.5 Å of the chosen O, and were followed wherever they relaxed to. No dispersion correction was added, which would lower a molecule's energy in the film. Its turning and rattling are treated as harmonic vibrations, which is crude in a wide void. A formation energy counts from the free molecule at rest. A site that has no such form, as one that traps nothing, has no value. At 30 sites of ten such defects in three compositions, r²SCAN's search was repeated with up to twice the starts and other random shakes. Of their 55 forms, 51 kept their energy within 0.05 eV. The other four differed by 0.3 to 0.5 eV (20 to 35% of r²SCAN's mean gap), two each way, so a search can miss a lower form. In cells four times as large, relaxed again in r²SCAN at the lower cutoff and with no new search, 55 formation energies moved by 0.13 eV, and 39 levels by 0.12 (root mean squares; both about 9% of that gap). Those of charged added O, of two holes and of two trapped electrons moved by up to 0.5. At the same structures, 16 r²SCAN levels differed in VASP by 0.04 eV, and 47 formation energies by 0.08 (root mean squares; 3 and 6% of that gap). No energy or level of this defect in an amorphous film was compared with a measurement, so those and their trends with composition are unchecked. In crystals, the enthalpies of making Zn(OH)₂, GaOOH and In(OH)₃ from their metals' oxides and water vapour were compared with measured ones, at 298 K and with r²SCAN's harmonic modes. HSE06's were 20% off (0.14 eV for each H₂O; a root mean square), within our bar of 0.2 eV, DD-PBE0's 19%, HISS's 18% and r²SCAN's 6%. HSE06's changes between metals were off by 97% of the measured changes (0.2 eV), which misses our bar of 50%, mostly as it binds GaOOH's water too weakly. The other hybrids' were about as far off, and r²SCAN's by 25%."], "members": [{"member": "cell 1, site 157", "r²SCAN": -0.86, "HSE06": -0.57, "DD-PBE0": -0.62, "HISS": -0.71, "HSE06, relaxed": -0.56}, {"member": "cell 2, site 86", "r²SCAN": -0.59, "HSE06": -0.27, "DD-PBE0": -0.32, "HISS": -0.38, "HSE06, relaxed": -0.28}, {"member": "cell 3, site 105", "r²SCAN": -0.3, "HSE06": 0.03, "DD-PBE0": 0.01, "HISS": -0.04, "HSE06, relaxed": 0.03}, {"member": "cell 4, site 177", "r²SCAN": -1.03, "HSE06": -0.66, "DD-PBE0": -0.66, "HISS": -0.66, "HSE06, relaxed": -0.65}, {"member": "cell 5, site 79", "r²SCAN": -0.52, "HSE06": -0.21, "DD-PBE0": -0.27, "HISS": -0.33, "HSE06, relaxed": -0.21}, {"member": "cell 6, site 125", "r²SCAN": -0.68, "HSE06": -0.4, "DD-PBE0": -0.43, "HISS": -0.53, "HSE06, relaxed": -0.4}, {"member": "cell 7, site 156", "r²SCAN": -0.6, "HSE06": -0.27, "DD-PBE0": -0.33, "HISS": -0.39, "HSE06, relaxed": -0.27}, {"member": "cell 8, site 178", "r²SCAN": -0.49, "HSE06": -0.15, "DD-PBE0": -0.17, "HISS": -0.19, "HSE06, relaxed": -0.15}], "agreement": {"margin": 0.05, "all methods": {"on_each_member's_sign": {"agree": 7, "disagree": 0, "too_close_to_tell": 1}, "on_each_pair's_order": {"agree": 24, "disagree": 0, "too_close_to_tell": 4}}, "HSE06 against r²SCAN": {"on_each_member's_sign": {"agree": 7, "disagree": 0, "too_close_to_tell": 1}, "on_each_pair's_order": {"agree": 26, "disagree": 0, "too_close_to_tell": 2}, "mean_difference": 0.321, "mean_absolute_difference_as_percent_of_the_mean_size": 50.7, "mean_absolute_difference_in_changes_between_members_as_percent_of_their_mean_size": 12.8}, "DD-PBE0 against r²SCAN": {"on_each_member's_sign": {"agree": 7, "disagree": 0, "too_close_to_tell": 1}, "on_each_pair's_order": {"agree": 24, "disagree": 0, "too_close_to_tell": 4}, "mean_difference": 0.285, "mean_absolute_difference_as_percent_of_the_mean_size": 45.0, "mean_absolute_difference_in_changes_between_members_as_percent_of_their_mean_size": 19.3}, "HISS against r²SCAN": {"on_each_member's_sign": {"agree": 7, "disagree": 0, "too_close_to_tell": 1}, "on_each_pair's_order": {"agree": 24, "disagree": 0, "too_close_to_tell": 4}, "mean_difference": 0.23, "mean_absolute_difference_as_percent_of_the_mean_size": 36.3, "mean_absolute_difference_in_changes_between_members_as_percent_of_their_mean_size": 33.6}, "HSE06, relaxed against r²SCAN": {"on_each_member's_sign": {"agree": 7, "disagree": 0, "too_close_to_tell": 1}, "on_each_pair's_order": {"agree": 26, "disagree": 0, "too_close_to_tell": 2}, "mean_difference": 0.323, "mean_absolute_difference_as_percent_of_the_mean_size": 50.9, "mean_absolute_difference_in_changes_between_members_as_percent_of_their_mean_size": 13.2}}}, {"quantity": "the energy of the lowest two hydroxyls over the lowest whole molecule's, in eV", "methods_and_checks": ["Plane-wave PAW DFT in our DFT code, in periodic amorphous cells of about 72 metal atoms that a learned potential quenched and r²SCAN relaxed. r²SCAN found the structures, and the hybrids are single points there. DD-PBE0 has 1/ε∞ of exact exchange, and HISS is a double range-separated hybrid. Each site is an O that was chosen beside its cell's widest void. \"HSE06, relaxed\" is no single point, but has each structure converged again in HSE06. At each charge DFT relaxed starting structures about the site. Where a first round of those gave a form of the wanted sort, with an even number of electrons, a learned potential proposed more. The lowest form of that sort was taken, which needn't be the lowest in the cell. Where hops were searched, it then settled, step by step, into any lower minimum that it reaches with its charge kept, either over less than 0.2 eV or, if that minimum is no hop away, by a way no higher than its lowest hop. The film wasn't annealed about it. Only the neutral molecule was searched, whole or split into two hydroxyls. For those, each H in turn was also tried on every O within 6 Å of the chosen one, so they needn't be neighbours. The first starts lay within about 3.5 Å of the chosen O, and were followed wherever they relaxed to. No dispersion correction was added, which would lower a molecule's energy in the film. Its turning and rattling are treated as harmonic vibrations, which is crude in a wide void. A formation energy counts from the free molecule at rest. A site that has no such form, as one that traps nothing, has no value. At 30 sites of ten such defects in three compositions, r²SCAN's search was repeated with up to twice the starts and other random shakes. Of their 55 forms, 51 kept their energy within 0.05 eV. The other four differed by 0.3 to 0.5 eV (20 to 35% of r²SCAN's mean gap), two each way, so a search can miss a lower form. In cells four times as large, relaxed again in r²SCAN at the lower cutoff and with no new search, 55 formation energies moved by 0.13 eV, and 39 levels by 0.12 (root mean squares; both about 9% of that gap). Those of charged added O, of two holes and of two trapped electrons moved by up to 0.5. At the same structures, 16 r²SCAN levels differed in VASP by 0.04 eV, and 47 formation energies by 0.08 (root mean squares; 3 and 6% of that gap). No energy or level of this defect in an amorphous film was compared with a measurement, so those and their trends with composition are unchecked. In crystals, the enthalpies of making Zn(OH)₂, GaOOH and In(OH)₃ from their metals' oxides and water vapour were compared with measured ones, at 298 K and with r²SCAN's harmonic modes. HSE06's were 20% off (0.14 eV for each H₂O; a root mean square), within our bar of 0.2 eV, DD-PBE0's 19%, HISS's 18% and r²SCAN's 6%. HSE06's changes between metals were off by 97% of the measured changes (0.2 eV), which misses our bar of 50%, mostly as it binds GaOOH's water too weakly. The other hybrids' were about as far off, and r²SCAN's by 25%."], "members": [{"member": "cell 1, site 157", "r²SCAN": -0.41, "HSE06": -0.35, "DD-PBE0": -0.32, "HISS": -0.28, "HSE06, relaxed": -0.35}, {"member": "cell 2, site 86", "r²SCAN": -0.14, "HSE06": -0.1, "DD-PBE0": -0.1, "HISS": -0.1, "HSE06, relaxed": -0.11}, {"member": "cell 3, site 105", "r²SCAN": -0.38, "HSE06": -0.33, "DD-PBE0": -0.34, "HISS": -0.33, "HSE06, relaxed": -0.33}, {"member": "cell 4, site 177", "r²SCAN": -0.14, "HSE06": -0.16, "DD-PBE0": -0.21, "HISS": -0.29, "HSE06, relaxed": -0.16}, {"member": "cell 5, site 79", "r²SCAN": -0.28, "HSE06": -0.31, "DD-PBE0": -0.33, "HISS": -0.36, "HSE06, relaxed": -0.3}, {"member": "cell 6, site 125", "r²SCAN": -0.32, "HSE06": -0.23, "DD-PBE0": -0.23, "HISS": -0.15, "HSE06, relaxed": -0.23}, {"member": "cell 7, site 156", "r²SCAN": -0.91, "HSE06": -0.88, "DD-PBE0": -0.88, "HISS": -0.91, "HSE06, relaxed": -0.87}, {"member": "cell 8, site 178", "r²SCAN": -0.67, "HSE06": -0.65, "DD-PBE0": -0.65, "HISS": -0.62, "HSE06, relaxed": -0.66}], "agreement": {"margin": 0.05, "all methods": {"on_each_member's_sign": {"agree": 8, "disagree": 0}, "on_each_pair's_order": {"agree": 19, "disagree": 2, "too_close_to_tell": 7}}, "HSE06 against r²SCAN": {"on_each_member's_sign": {"agree": 8, "disagree": 0}, "on_each_pair's_order": {"agree": 23, "disagree": 0, "too_close_to_tell": 5}, "mean_difference": 0.03, "mean_absolute_difference_as_percent_of_the_mean_size": 10.5, "mean_absolute_difference_in_changes_between_members_as_percent_of_their_mean_size": 15.8}, "DD-PBE0 against r²SCAN": {"on_each_member's_sign": {"agree": 8, "disagree": 0}, "on_each_pair's_order": {"agree": 22, "disagree": 0, "too_close_to_tell": 6}, "mean_difference": 0.0238, "mean_absolute_difference_as_percent_of_the_mean_size": 13.2, "mean_absolute_difference_in_changes_between_members_as_percent_of_their_mean_size": 22.3}, "HISS against r²SCAN": {"on_each_member's_sign": {"agree": 8, "disagree": 0}, "on_each_pair's_order": {"agree": 19, "disagree": 2, "too_close_to_tell": 7}, "mean_difference": 0.0263, "mean_absolute_difference_as_percent_of_the_mean_size": 20.6, "mean_absolute_difference_in_changes_between_members_as_percent_of_their_mean_size": 40.6}, "HSE06, relaxed against r²SCAN": {"on_each_member's_sign": {"agree": 8, "disagree": 0}, "on_each_pair's_order": {"agree": 23, "disagree": 0, "too_close_to_tell": 5}, "mean_difference": 0.03, "mean_absolute_difference_as_percent_of_the_mean_size": 9.8, "mean_absolute_difference_in_changes_between_members_as_percent_of_their_mean_size": 15.3}}}]}